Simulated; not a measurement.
{"molecule": "HfCl(OMe)", "what": "How chloro(methoxo)hafnium ionises, takes up an electron and breaks into ions, in the gas", "formula": "CH3ClHfO", "ligands": {"OMe": "methoxo"}, "about": "Each species is calculated as one molecule in vacuum, in its lowest form found. Molecules are chosen to fill series, and some have never been made.", "series": ["The ions of MCl(OMe), in the gas", "The ions of Hf(OMe)X, in the gas", "The ions of HfClX, in the gas", "The ions of HfClₙ(OMe), in the gas", "The ions of HfCl₂₋ₙ(OMe)ₙ, in the gas", "The ions of HfCl(OMe)ₙ, in the gas", "Ions by the loss of Cl from MCl(OMe), in the gas", "Ions by the loss of X from Hf(OMe)X, in the gas", "Ions by the loss of Cl from HfClX, in the gas", "Ions by the loss of Cl from HfClₙ(OMe), in the gas", "Ions by the loss of Cl from HfCl(OMe)ₙ, in the gas", "Ions by the loss of OMe from MCl(OMe), in the gas", "Ions by the loss of OMe from Hf(OMe)X, in the gas", "Ions by the loss of X from HfClX, in the gas", "Ions by the loss of OMe from HfClₙ(OMe), in the gas", "Ions by the loss of OMe from HfCl(OMe)ₙ, in the gas"], "method": {"program": "PySCF 2.15.1, with density fitting. Our own code converges most of its orbitals, by direct minimisation, moves the atoms, and does some of its sums in a faster order.", "structures": "Relaxed in ωB97X-D3(BJ) and def2-TZVP (def2-SVP on C and H past 12 atoms), with core potentials beyond Kr, and with diffuse s and p functions for an anion. Differences of its forces gave the harmonic vibrations. Hirshfeld's charges and spins rest on spherical, spin-restricted Hartree–Fock atoms in their ground configurations, with fractional fillings.", "search": "A neutral's shapes, conformers and spins were searched with the learned potential OrbMol-v2, and then with DFT. Each ion was relaxed in its likely spins, first in def2-SVP, from the neutral's structure, from forms that the potential proposed and, with up to 8 atoms, from stretched and bent ones. It's the lowest form that any start reached, even if its bonds changed. Other isomers weren't searched for, and may lie lower.", "energies": "Differences of single points on those structures, with all electrons and scalar relativity (X2C), in x2c-TZVPPall with diffuse s, p and d functions (on H, x2c-TZVPall with a diffuse s). Each electronic state is the lowest found in ωB97X-D3(BJ), and the other methods start from it. Open shells are unrestricted, and so is a singlet where that was found to lower it. The main method is ωB97M-V, whose VV10 term is added after convergence, and B2GP-PLYP is a double hybrid. Each species has the spin that is lowest in ωB97M-V, unless all three other functionals put another lower. PBE0, and r²SCAN more so, tend to spread a hole or an extra electron too widely, which makes such ions too stable. An anion counts only if it holds its electron, in ωB97M-V and at its own structure, since the energy of one that doesn't depends on the basis.", "CCSD(T)": "On BHandHLYP's determinant of the same state, in x2c-QZVPPall with diffuse s to f functions (on H, x2c-TZVPPall with diffuse s and p). The empty orbitals are cut to the natural ones with fillings over about 10⁻⁴, and MP2 adds the rest. The valence is correlated, with the outer core of groups 1 to 12 and the filled d shell of groups 13 and 14. It isn't extrapolated to a complete basis.", "shared_terms": "Every method's value includes the same spin–orbit shift, from two-component X2C with Boettger's screening, in a split-valence basis, with 30% exact and 70% non-collinear Slater exchange, whose spin part is scaled where a transition metal's spin would otherwise change. In tests that scaling itself lowered a state by up to 0.14 eV (2% of an ionisation energy), and which states had it isn't recorded. The shift can also miss much of a degenerate level's lowering, which matters most in small radicals of heavy metals. Adiabatic values and thresholds are for 0 K, with the same unscaled zero-point energies. Vertical ones have none. An affinity is positive where the anion lies below the neutral.", "neutrals_whose_search_was_refined_in_PBE0-D3(BJ)_in_dft": ["HfCl", "OCH3"]}, "checks_against_measurements": ["On 24 measured vertical ionisation energies of transition metals' compounds (d⁰ and d¹⁰ halides and oxides, metallocenes and two carbonyls), ωB97M-V is off by a mean of 0.22 eV (2.3%), which passes the limit of 5% that was set beforehand, as do its trends. It had no case like this one, so this counts as unchecked.", "On 23 measured adiabatic ionisation energies of transition metals' compounds (small oxides, carbonyls, Cp compounds and three monofluorides), ωB97M-V is off by a mean of 0.22 eV (2.9%), which passes the limit of 5% that was set beforehand, as do its trends. It had no case like this one, so this counts as unchecked.", "On 36 measured adiabatic electron affinities of transition metals' compounds (mostly oxides and carbonyls, with only two halides), ωB97M-V is off by a mean of 0.20 eV (9.8%), which passes the limit of 12% that was set beforehand, as do its trends. It had no case like this one, so this counts as unchecked.", "On 14 measured vertical detachment energies (two thirds of them of metal halides' closed-shell anions), ωB97M-V is off by a mean of 0.13 eV (2.7%), but that is too few to judge. It gave no value for 1 more. Its mean signed error is -2.0%, and its largest is 0.22 eV. Its differences between related molecules are 17% off, and 5 of the 5 that are clearly not zero have the right sign. The other methods' mean errors are PBE0-D3(BJ) 11.1% on 14, r²SCAN-D4 15.0% on 14, B2GP-PLYP-D3(BJ) 5.4% on 14, CCSD(T) 1.2% on 14.", "On 16 measured thresholds of dissociative ionisation (of halomethanes, three hydrides and three carbonyls), ωB97M-V is off by a mean of 0.25 eV (2.1%), which passes the limit of 3% that was set beforehand, as do its trends. It had no case like this one, so this counts as unchecked.", "Vertical affinities and the other thresholds have no check of their own."], "check_of_the_search": "120 of these molecules, of up to 25 atoms, were drawn at random and calculated again from other starts, with twice the search. Of 63 main-group ones, 59 kept their ionisation energies and adiabatic affinity within 0.05 eV (about 0.5% of an ionisation energy), and in 1 a value changed by over 0.2 eV or only one search found the ion. Of 57 with a transition metal, 54 kept their ionisation energies and adiabatic affinity within 0.05 eV (about 0.5% of an ionisation energy), and in none a value changed by over 0.2 eV or only one search found the ion.", "check_in_a_second_code": "Psi4 1.11 repeated ωB97M-V's single points for 56 small molecules drawn at random, from its own first guess and with no search for the electronic state. Of 99 adiabatic ionisation energies and affinities, 88 agree within 0.02 eV (about 0.2% of an ionisation energy, or 1% of an affinity), and 9 differ by over 0.1 eV. In 8 of those Psi4's total energies are the higher, as they would be if it stopped in a higher state. The median difference is 0.3 meV. ", "doubts": ["Some of these results are doubtful; see the notes after them."], "ionisation": {"vertical_ionisation_energy": {"eV": {"ωB97M-V": 7.53, "PBE0-D3(BJ)": 7.25, "r²SCAN-D4": 7.33, "B2GP-PLYP-D3(BJ)": 7.34, "CCSD(T)": 7.5}, "agreement": "They agree on its sign, and span 0.28 eV (4% of ωB97M-V's).", "of_which_eV": {"spin–orbit": 0.06}}, "adiabatic_ionisation_energy": {"eV": {"ωB97M-V": 6.97, "PBE0-D3(BJ)": 6.63, "r²SCAN-D4": 6.6, "B2GP-PLYP-D3(BJ)": 6.82, "CCSD(T)": 7.01}, "agreement": "They agree on its sign, and span 0.41 eV (6% of ωB97M-V's).", "of_which_eV": {"zero-point": 0.01, "spin–orbit": 0.02}}, "the_ion's_relaxation_from_the_neutral's_structure_in_ωB97M-V_eV": -0.54, "the_orbital_that_is_emptied_in_ωB97M-V": {"percent_on": {"Hf 6s": 65, "Hf 5d": 30}, "rms_radius_Å": 1.8, "without_that_electron_it_is_a": "doublet"}}, "attachment": {"vertical_electron_affinity": {"eV": {"PBE0-D3(BJ)": 0.72, "r²SCAN-D4": 0.69}, "of_which_eV": {"spin–orbit": 0.06}}, "adiabatic_electron_affinity": {"eV": {"ωB97M-V": 0.66, "PBE0-D3(BJ)": 0.82, "r²SCAN-D4": 0.78, "B2GP-PLYP-D3(BJ)": 0.69, "CCSD(T)": 0.68}, "agreement": "They agree on its sign, and span 0.16 eV (24% of ωB97M-V's).", "of_which_eV": {"zero-point": 0.03, "spin–orbit": 0.05}}, "anion's_vertical_detachment_energy": {"eV": {"ωB97M-V": 0.8, "PBE0-D3(BJ)": 0.9, "r²SCAN-D4": 0.89, "B2GP-PLYP-D3(BJ)": 0.83, "CCSD(T)": 0.8}, "agreement": "They agree on its sign, and span 0.10 eV (12% of ωB97M-V's).", "of_which_eV": {"spin–orbit": 0.06}}, "the_ion's_relaxation_from_the_neutral's_structure_in_ωB97M-V_eV": -0.12, "the_extra_electron's_orbital_in_the_relaxed_anion_in_ωB97M-V": {"percent_on": {"Hf 5d": 94, "beyond the free atoms' filled and partly filled shells": 5}, "rms_radius_Å": 1.6, "without_that_electron_it_is_a": "singlet"}}, "breaking": {"a_threshold_is": "The least energy that an electron has to bring, for two parts at rest in their lowest forms. An ion can appear later than that, since no barrier or rate of breaking is calculated, and attachment happens only at the molecule's resonances, which aren't calculated either. A negative threshold means that the step gives out energy. To break a bond into neutrals or an ion pair, an electron usually has to excite the molecule first, which can take several eV more than the energy given. Only the breaks that are listed were calculated, and another, such as one within a ligand or the loss of H2 or HX, may need less.", "breaks": [{"parts": [{"species": "Hf(OMe)", "name": "methoxohafnium", "spins": {"Hf(OMe)": "doublet", "Hf(OMe)⁺": "singlet"}, "in_ωB97M-V_eV": {"adiabatic ionisation energy": 6.11}, "notes": ["The lowest form found of Hf(OMe)⁻ doesn't hold its electron in ωB97M-V."]}, {"species": "Cl", "name": "chlorine atom", "spins": {"Cl": "doublet", "Cl⁺": "triplet", "Cl⁻": "singlet"}, "in_ωB97M-V_eV": {"adiabatic ionisation energy": 12.99, "adiabatic electron affinity": 3.59}}], "thresholds": [{"bond dissociation energy at 0 K": "HfCl(OMe) → Hf(OMe) + Cl", "eV": {"ωB97M-V": 5.24, "PBE0-D3(BJ)": 5.12, "r²SCAN-D4": 5.27, "B2GP-PLYP-D3(BJ)": 5.29, "CCSD(T)": 5.23}, "agreement": "They agree on its sign, and span 0.17 eV (3% of ωB97M-V's).", "of_which_eV": {"zero-point": -0.04, "spin–orbit": -0.15}}, {"dissociative ionisation": "e⁻ + HfCl(OMe) → Hf(OMe)⁺ + Cl + 2 e⁻", "eV": {"ωB97M-V": 11.35, "PBE0-D3(BJ)": 11.25, "r²SCAN-D4": 11.37, "B2GP-PLYP-D3(BJ)": 11.32, "CCSD(T)": 11.38}, "agreement": "They agree on its sign, and span 0.13 eV (1% of ωB97M-V's).", "of_which_eV": {"zero-point": -0.02, "spin–orbit": -0.06}, "dissociation_energy_of_HfCl(OMe)⁺_into_these_in_ωB97M-V_eV": 4.38}, {"dissociative ionisation": "e⁻ + HfCl(OMe) → Hf(OMe) + Cl⁺ + 2 e⁻", "eV": {"ωB97M-V": 18.23, "PBE0-D3(BJ)": 18.09, "r²SCAN-D4": 18.3, "B2GP-PLYP-D3(BJ)": 18.17, "CCSD(T)": 18.13}, "agreement": "They agree on its sign, and span 0.21 eV (1% of ωB97M-V's).", "of_which_eV": {"zero-point": -0.04, "spin–orbit": -0.12}, "dissociation_energy_of_HfCl(OMe)⁺_into_these_in_ωB97M-V_eV": 11.26}, {"dissociative attachment": "e⁻ + HfCl(OMe) → Hf(OMe) + Cl⁻", "eV": {"ωB97M-V": 1.66, "PBE0-D3(BJ)": 1.6, "r²SCAN-D4": 1.7, "B2GP-PLYP-D3(BJ)": 1.78, "CCSD(T)": 1.71}, "agreement": "They agree on its sign, and span 0.18 eV (11% of ωB97M-V's).", "of_which_eV": {"zero-point": -0.04, "spin–orbit": -0.11}, "dissociation_energy_of_HfCl(OMe)⁻_into_these_in_ωB97M-V_eV": 2.32}, {"ion pair": "e⁻ + HfCl(OMe) → Hf(OMe)⁺ + Cl⁻ + e⁻", "eV": {"ωB97M-V": 7.77, "PBE0-D3(BJ)": 7.73, "r²SCAN-D4": 7.8, "B2GP-PLYP-D3(BJ)": 7.81, "CCSD(T)": 7.86}, "agreement": "They agree on its sign, and span 0.13 eV (2% of ωB97M-V's).", "of_which_eV": {"zero-point": -0.02, "spin–orbit": -0.02}}]}, {"parts": [{"species": "HfCl", "name": "hafnium monochloride", "spins": {"HfCl": "doublet", "HfCl⁺": "singlet", "HfCl⁻": "triplet"}, "in_ωB97M-V_eV": {"adiabatic ionisation energy": 6.98, "adiabatic electron affinity": 0.33}}, {"species": "OCH3", "name": "methoxy radical", "spins": {"OCH3": "doublet", "OCH3⁺": "singlet", "OCH3⁻": "singlet"}, "in_ωB97M-V_eV": {"adiabatic ionisation energy, to OCH3⁺ (rearranged)": 7.17, "adiabatic electron affinity": 1.46}, "notes": ["OCH3⁺ has 1 stretched or broken C–H bond (1.89 Å) and 1 new O–H contact at a bonding distance (0.98 Å).", "In the search's def2-SVP, the lowest form with the neutral's bonds is a triplet 3.5 eV higher, which may not be a minimum."]}], "thresholds": [{"bond dissociation energy at 0 K": "HfCl(OMe) → HfCl + OCH3", "eV": {"ωB97M-V": 5.32, "PBE0-D3(BJ)": 5.15, "r²SCAN-D4": 5.28, "B2GP-PLYP-D3(BJ)": 5.51, "CCSD(T)": 5.45}, "agreement": "They agree on its sign, and span 0.36 eV (7% of ωB97M-V's).", "of_which_eV": {"zero-point": -0.14, "spin–orbit": -0.14}}, {"dissociative ionisation": "e⁻ + HfCl(OMe) → HfCl⁺ + OCH3 + 2 e⁻", "eV": {"ωB97M-V": 12.3, "PBE0-D3(BJ)": 12.07, "r²SCAN-D4": 12.11, "B2GP-PLYP-D3(BJ)": 12.48, "CCSD(T)": 12.53}, "agreement": "They agree on its sign, and span 0.46 eV (4% of ωB97M-V's).", "of_which_eV": {"zero-point": -0.13, "spin–orbit": -0.03}, "dissociation_energy_of_HfCl(OMe)⁺_into_these_in_ωB97M-V_eV": 5.33}, {"dissociative ionisation": "e⁻ + HfCl(OMe) → HfCl + OCH3⁺ (rearranged) + 2 e⁻", "eV": {"ωB97M-V": 12.49, "PBE0-D3(BJ)": 12.52, "r²SCAN-D4": 12.72, "B2GP-PLYP-D3(BJ)": 12.68, "CCSD(T)": 12.59}, "agreement": "They agree on its sign, and span 0.23 eV (2% of ωB97M-V's).", "of_which_eV": {"zero-point": -0.03, "spin–orbit": -0.14}, "dissociation_energy_of_HfCl(OMe)⁺_into_these_in_ωB97M-V_eV": 5.52}, {"dissociative attachment": "e⁻ + HfCl(OMe) → HfCl⁻ + OCH3", "eV": {"ωB97M-V": 4.99, "PBE0-D3(BJ)": 4.64, "r²SCAN-D4": 4.68, "B2GP-PLYP-D3(BJ)": 5.15, "CCSD(T)": 5.07}, "agreement": "They agree on its sign, and span 0.51 eV (10% of ωB97M-V's).", "of_which_eV": {"zero-point": -0.14, "spin–orbit": 0.01}, "dissociation_energy_of_HfCl(OMe)⁻_into_these_in_ωB97M-V_eV": 5.65}, {"dissociative attachment": "e⁻ + HfCl(OMe) → HfCl + OCH3⁻", "eV": {"ωB97M-V": 3.85, "PBE0-D3(BJ)": 3.78, "r²SCAN-D4": 3.89, "B2GP-PLYP-D3(BJ)": 4.01, "CCSD(T)": 3.91}, "agreement": "They agree on its sign, and span 0.23 eV (6% of ωB97M-V's).", "of_which_eV": {"zero-point": -0.17, "spin–orbit": -0.14}, "dissociation_energy_of_HfCl(OMe)⁻_into_these_in_ωB97M-V_eV": 4.52}, {"ion pair": "e⁻ + HfCl(OMe) → HfCl⁺ + OCH3⁻ + e⁻", "eV": {"ωB97M-V": 10.84, "PBE0-D3(BJ)": 10.7, "r²SCAN-D4": 10.72, "B2GP-PLYP-D3(BJ)": 10.98, "CCSD(T)": 10.98}, "agreement": "They agree on its sign, and span 0.28 eV (3% of ωB97M-V's).", "of_which_eV": {"zero-point": -0.16, "spin–orbit": -0.03}}]}], "notes": ["In ωB97M-V the lowest dissociative ionisation here is e⁻ + HfCl(OMe) → Hf(OMe)⁺ + Cl + 2 e⁻, at 11.35 eV. It's the lowest in the other methods too.", "In ωB97M-V the lowest dissociative attachment here is e⁻ + HfCl(OMe) → Hf(OMe) + Cl⁻, at 1.66 eV. It's the lowest in the other methods too."]}, "structures": [{"species": "HfCl(OMe)", "spin": "singlet", "spins_relaxed": ["singlet", "triplet"], "starts_relaxed": {"by the learned potential": 66, "by DFT": 10}, "in_ωB97X-D3(BJ)": {"parts": [{"part": "Hf", "count": 1, "Hirshfeld_charge_e": 0.44}, {"part": "Cl", "count": 1, "distances_Å": {"Hf–Cl": 2.351}, "Hirshfeld_charge_e": -0.26}, {"part": "OMe", "count": 1, "distances_Å": {"Hf–O": 1.886}, "Hirshfeld_charge_e": -0.18}], "angles_degrees": {"Cl–Hf–O": [158]}, "zero_point_energy_eV": 1.162, "harmonic_wavenumbers_cm⁻¹": "21 35 198 207 365 505 1189 1190 1222 1486 1503 1505 3051 3128 3131", "atoms_Å": "Hf 0.000 0.000 0.000; Cl 0.823 -2.067 -0.762; C -1.837 1.866 1.970; O -1.005 1.193 1.060; H -1.965 1.266 2.875; H -1.388 2.826 2.237; H -2.815 2.044 1.516"}}, {"species": "HfCl(OMe)⁺", "spin": "doublet", "⟨S²⟩_in_ωB97M-V": 0.75, "starts_relaxed": {"by the learned potential": 24, "by DFT": 6}, "in_ωB97X-D3(BJ)": {"parts": [{"part": "Hf", "count": 1, "Hirshfeld_charge_e": 1.07, "Hirshfeld_spin": 0.97}, {"part": "Cl", "count": 1, "distances_Å": {"Hf–Cl": 2.262}, "Hirshfeld_charge_e": -0.07, "Hirshfeld_spin": 0.02}, {"part": "OMe", "count": 1, "distances_Å": {"Hf–O": 1.822}, "Hirshfeld_charge_e": 0.0, "Hirshfeld_spin": 0.01}], "angles_degrees": {"Cl–Hf–O": [111]}, "zero_point_energy_eV": 1.174, "harmonic_wavenumbers_cm⁻¹": "55i 72 178 211 438 557 1167 1179 1183 1487 1493 1495 3093 3195 3197", "atoms_Å": "Hf 0.000 0.000 0.000; Cl -0.729 -2.094 0.449; C -1.702 1.905 1.981; O -0.862 1.229 1.033; H -1.097 2.158 2.851; H -2.088 2.805 1.507; H -2.516 1.237 2.260"}}, {"species": "HfCl(OMe)⁻", "spin": "doublet", "⟨S²⟩_in_ωB97M-V": 0.76, "spins_relaxed": ["doublet", "quartet"], "starts_relaxed": {"by the learned potential": 48, "by DFT": 8}, "in_ωB97X-D3(BJ)": {"parts": [{"part": "Hf", "count": 1, "Hirshfeld_charge_e": -0.22, "Hirshfeld_spin": 0.99}, {"part": "Cl", "count": 1, "distances_Å": {"Hf–Cl": 2.453}, "Hirshfeld_charge_e": -0.41, "Hirshfeld_spin": 0.01}, {"part": "OMe", "count": 1, "distances_Å": {"Hf–O": 1.949}, "Hirshfeld_charge_e": -0.36, "Hirshfeld_spin": 0.0}], "angles_degrees": {"Cl–Hf–O": [180]}, "zero_point_energy_eV": 1.133, "harmonic_wavenumbers_cm⁻¹": "34 36 164 165 295 442 1189 1190 1250 1478 1500 1501 2976 3025 3025", "atoms_Å": "Hf 0.000 0.000 0.000; Cl 1.203 -1.765 -1.205; C -1.639 2.395 1.628; O -0.961 1.401 0.954; H -1.796 2.124 2.683; H -1.082 3.343 1.606; H -2.627 2.578 1.180"}}], "notes_on_the_results": {"doubts": ["In the reference determinant of CCSD(T), Hf(OMe)⁺ is a mixture of spins (⟨S²⟩ is 0.44, against 0.00 for a pure singlet), which makes CCSD(T) less sure.", "In the reference determinant of B2GP-PLYP-D3(BJ), HfCl is a mixture of spins (⟨S²⟩ is 0.90, against 0.75 for a pure doublet), which makes B2GP-PLYP-D3(BJ) less sure.", "In ωB97M-V, HfCl⁺ is a mixture of spins (⟨S²⟩ is 0.39, against 0.00 for a pure singlet), and no energy is corrected for that."]}, "run_times": ["search over shapes, conformers and spins, with the learned potential OrbMol-v2, 2 runs (6 to 7 atoms): 17 to 28 s each on 4 vCPUs (AMD EPYC).", "ωB97X-D3(BJ) relaxations of a neutral species, with its vibrations, and its single points in four functionals and with spin–orbit coupling, and its ions at that structure, its Hartree–Fock orbitals and its dipole in small fields, in PySCF, 5 runs (1 to 7 atoms): 20 to 1,067 s each on 4 vCPUs (AMD EPYC).", "CCSD(T) in a quadruple-zeta basis, in PySCF, 8 runs (6 to 7 atoms): 132 to 1,096 s each on 8 vCPUs (AMD EPYC, Intel Xeon).", "search over the ions' shapes, conformers and spins, with the learned potential OrbMol-v2, 3 runs (5 to 7 atoms): 34 to 37 s each on 4 vCPUs (AMD EPYC).", "ωB97X-D3(BJ) relaxations of a cation, with its vibrations, and its single points in four functionals and with spin–orbit coupling, in PySCF, 5 runs (1 to 7 atoms): 14 to 510 s each on 4 vCPUs (AMD EPYC).", "ωB97X-D3(BJ) relaxations of an anion, with its vibrations, and its single points in four functionals and with spin–orbit coupling, in PySCF, 4 runs (1 to 7 atoms): 13 to 906 s each on 4 vCPUs (AMD EPYC).", "ωB97X-D3(BJ) relaxations of an anion, in PySCF (6 atoms): 1,267 s on 4 vCPUs (AMD EPYC).", "CCSD(T) in a quadruple-zeta basis, in PySCF, 9 runs (1 to 5 atoms): 6 to 240 s each on 4 vCPUs (AMD EPYC, Intel Xeon).", "a repeat of a neutral's Hartree–Fock orbitals, in PySCF (7 atoms): 12 s on 16 vCPUs (AMD EPYC).", "a repeat of two charges' ωB97M-V single points, for the orbital between them, in PySCF (7 atoms): 50 s on 4 vCPUs (Intel Xeon)."]}